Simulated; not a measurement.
{"formula": "AgAl3(BO3)4", "space_group": "R32", "property": "plasma frequency and Fermi velocity", "method": {"name": "r²SCAN", "program": "The DFT code and BoltzTraP2 26.3.1", "known_error": "In our tests on 28 metals, its plasma frequencies missed the measured ones by 13% in the median and were mostly too high, most of all in the magnets Fe and FeSn, at 1.7 and 2.6 times the measured."}, "notes": ["BoltzTraP2 interpolated the bands from 954 irreducible k-points. The sums over the Fermi surface are at 300 K, without spin–orbit coupling. The plasma frequency is Drude's, unscreened. All electrons are taken to have one mean free path λ, which isn't calculated. Correlations that make electrons heavier are left out.", "These are the figures of the magnetic order that is given, and can change much with that order.", "The remaining notes are on the crystal's structure and ground state.", "Without a U, r²SCAN can turn an insulating oxide or halide with moments into a metal.", "r²SCAN can give a metal moments that are too large, or that the real one lacks, and can choose the wrong order."], "caution": "Some of these results are doubtful; see the notes after them.", "structure": {"cell": {"a": 9.288, "c": 7.173}, "sites": [["Ag", "3a", 0, 0, 0], ["Al", "9d", 0.5588, 0, 0], ["B", "3b", 0, 0, 0.5], ["B", "9e", 0.445, 0, 0.5], ["O", "9e", 0.5918, 0, 0.5], ["O", "9e", 0.8517, 0, 0.5], ["O", "18f", 0.0352, 0.2222, 0.1865]], "relaxed_in": "r²SCAN", "starting_structure": "a calculated one from the Alexandria database"}, "values": {"plasma_frequency_eV": 0.57, "rms_fermi_velocity_1e5_m_per_s": 1.12, "resistivity_times_mean_free_path_1e-16_ohm_m2": 189, "lowest_plasma_frequency_eV": 0.43, "highest_plasma_frequency_eV": 0.77, "resistivity_times_mean_free_path_along_best_axis_1e-16_ohm_m2": 107, "resistivity_times_mean_free_path_along_worst_axis_1e-16_ohm_m2": 310, "spin_polarisation_of_current_percent": -100}, "ground_state": {"method": "r²SCAN", "program": "dft", "energy_above_hull_meV_per_atom": 59, "magnetic_order": "ferromagnetic"}, "notes_on_the_results": {"notes": ["The plasma frequency is 0.43 eV in the ab plane and 0.77 along c, with a root mean square of 0.57.", "The resistivity times λ is 310 × 10⁻¹⁶ Ω m² in the ab plane and 107 along c, with a harmonic mean of 189.", "The mean plasma frequency is 0.01 eV for the majority spin and 0.57 eV for the minority spin, which add in squares. In these sums the two spins have 0.00 and 0.09 states per eV and atom. With one relaxation time, the current's spin polarisation is 100%, in favour of the minority spin.", "In this method it has few carriers, whose number rests on a slight overlap of the bands, so these figures are only rough."]}, "run_times": {"this_property": ["r²SCAN single point with band energies, 6 runs (20 atoms, 504 k-points, spin-polarised): from 44 s (bands at 128 k-points) to 86 s (bands at 320 k-points) on 16 vCPUs (AMD EPYC), summing to 6.8 min.", "BoltzTraP2, band interpolation and Boltzmann transport, 3 runs (20 atoms, 9 bands): from 4 s (128 irreducible k-points) to 6 s (954 irreducible k-points) on 4 vCPUs (Intel Xeon), summing to 14 s.", "Together these used 1.8 vCPU-hours."]}}